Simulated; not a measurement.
{"material": "amorphous Al₀.₅Zr₀.₅O₁.₅N₀.₁₇ on GaN", "family": "amorphous insulators on GaN and silicon carbide", "design": {"channel": "GaN", "host": "Zr", "guest": "Al", "share": 0.5, "nitrogen": 0.1}, "what": "one periodic stack of amorphous Al₀.₅Zr₀.₅O₁.₅N₀.₁₇ and GaN(0001), with two interfaces", "formula": "Al22Ga120Zr22H18N128O74", "method": "Quenched from the melt with the learned potential PET-MAD, and partly relaxed in r²SCAN with the channel's inner planes held. The barriers use this stack's line-up, HSE06 edges for the channel, and dielectric-dependent PBE0 edges for the vibrating glass. The channel is two mirrored halves, whose backs are capped with hydrogen and face each other across a gap.", "check_against_measurements": {"summary": "Barriers for holes were compared with 18 photoemission values from three groups, mostly of simple oxides on GaN. A change of insulator within one group's values was 0.63 eV off, against 1.03 eV for predicting no change, but among the metal oxides alone it was hardly better than predicting no change. Barriers for electrons failed the same check (1.6 eV off, no better than no change), and oxynitrides, the interface's own dipole and the other properties are unchecked.", "properties": {"barrier for holes": {"bar": "missed, with an error in a change of 0.63 eV, where 0.5 was allowed and predicting no change gives 1.03", "least_change_taken_as_resolved": "0.65 eV"}}, "failed": {"barrier for electrons": "an error in a change of 1.63 eV, against a bar of 0.50 and 1.60 for predicting no change"}}, "known_limit": "Against 12 measured cases on GaN and SiC, ten of this method's conduction edges were within about 0.8 eV, as often high as low. MgO's was about 3 eV too low, and that of an oxide of Al and Ti 1.5 eV too high. So a change in the barrier for electrons between insulators was no better than predicting none.", "caveats": ["By our own rule, a cell is partly crystallised if its cations' strongest Bragg peak is over half a perfect crystal's. Glassy ones have 0.15 to 0.4 of it, and some lie between.", "The hybrid's gaps of these glasses can miss those of real films by about 2 eV either way. Silica's is 9.9 eV against a measured 8.9 (Afanas'ev and Stesmans, 2000), and MgO's barriers on GaN are 2.3 eV for holes and 0.1 for electrons, against a measured 1.2 and 2.8 (Supardan and colleagues, 2019)."], "against_photoemission": "This very pair wasn't compared. In the check's Al₂O₃ on GaN, the insulator's conduction edge over the channel's valence edge is 0.13 eV above the median of 3 series of measurements (whose values span 0.8 eV), and the barrier for holes is within 0.1 eV of the median of 2 series of measurements (whose values span 0.8 eV). In the check's Al₀.₆₄Ti₀.₃₆O₁.₆₈ on GaN, the insulator's conduction edge over the channel's valence edge is 1.55 eV above one group's measured value, and the barrier for holes is 0.66 eV above one group's measured value. In the check's ZrO₂ on GaN, the insulator's conduction edge over the channel's valence edge is 0.32 eV below one group's measured value, and the barrier for holes is 0.75 eV above one group's measured value. Nitrogen moves the valence edge, and this design may miss by another amount.", "quench_ps": 13.8, "partly_crystallised": false, "strongest_bragg_peak_of_the_cations": 0.225, "barriers_ev": {"electrons": 1.67, "holes": 0.54}, "r2scan_gap_at_one_k_point_ev": 2.046, "largest_force_left_ev_angstrom": 0.192, "structure_from_learned_potential": {"lattice_angstrom": [[9.567, 5.524, 0.0], [-9.567, 5.524, 0.0], [0.0, 0.0, 44.913]], "sites_fractional": [["Ga", 0.9962, 0.4949, 0.6235], ["Ga", 0.1586, 0.8264, 0.6245], ["Ga", 0.9957, 0.9964, 0.6245], ["Ga", 0.16, 0.3235, 0.6245], ["Ga", 0.3259, 0.6561, 0.626], ["Ga", 0.3252, 0.1599, 0.6246], ["Ga", 0.4917, 0.4931, 0.6257], ["Ga", 0.6632, 0.828, 0.6238], ["Ga", 0.4918, 0.993, 0.6238], ["Ga", 0.6588, 0.3267, 0.6236], ["Ga", 0.8316, 0.6619, 0.6244], ["Ga", 0.8239, 0.1598, 0.6225], ["N", 0.1638, 0.6629, 0.6107], ["N", 0.3258, 0.9938, 0.6104], ["N", 0.1614, 0.1601, 0.6095], ["N", 0.3274, 0.4919, 0.6104], ["N", 0.4939, 0.8254, 0.6115], ["N", 0.4925, 0.3282, 0.6108], ["N", 0.6613, 0.6588, 0.6114], ["N", 0.8283, 0.9941, 0.6093], ["N", 0.6575, 0.1608, 0.6096], ["N", 0.8269, 0.4941, 0.61], ["N", 0.9946, 0.8286, 0.61], ["N", 0.9946, 0.3264, 0.6105], ["Ga", 0.1669, 0.6667, 0.5671], ["Ga", 0.3322, 0.9995, 0.5669], ["Ga", 0.1662, 0.1659, 0.5666], ["Ga", 0.3329, 0.499, 0.5671], ["Ga", 0.4991, 0.832, 0.5673], ["Ga", 0.4988, 0.3329, 0.5671], ["Ga", 0.666, 0.6653, 0.5672], ["Ga", 0.8332, 0.9991, 0.5664], ["Ga", 0.6655, 0.1661, 0.5663], ["Ga", 0.8325, 0.4995, 0.5667], ["Ga", 0.9995, 0.8331, 0.5668], ["Ga", 0.9999, 0.3325, 0.5668], ["N", 0.0, 0.5, 0.5526], ["N", 0.1667, 0.8333, 0.5526], ["N", 0.0, 0.0, 0.5526], ["N", 0.1667, 0.3333, 0.5526], ["N", 0.3333, 0.6667, 0.5526], ["N", 0.3333, 0.1667, 0.5526], ["N", 0.5, 0.5, 0.5526], ["N", 0.6667, 0.8333, 0.5526], ["N", 0.5, 0.0, 0.5526], ["N", 0.6667, 0.3333, 0.5526], ["N", 0.8333, 0.6667, 0.5526], ["N", 0.8333, 0.1667, 0.5526], ["Ga", 0.0, 0.5, 0.5091], ["Ga", 0.1667, 0.8333, 0.5091], ["Ga", 0.0, 0.0, 0.5091], ["Ga", 0.1667, 0.3333, 0.5091], ["Ga", 0.3333, 0.6667, 0.5091], ["Ga", 0.3333, 0.1667, 0.5091], ["Ga", 0.5, 0.5, 0.5091], ["Ga", 0.6667, 0.8333, 0.5091], ["Ga", 0.5, 0.0, 0.5091], ["Ga", 0.6667, 0.3333, 0.5091], ["Ga", 0.8333, 0.6667, 0.5091], ["Ga", 0.8333, 0.1667, 0.5091], ["N", 0.1667, 0.6667, 0.4948], ["N", 0.3333, 1.0, 0.4948], ["N", 0.1667, 0.1667, 0.4948], ["N", 0.3333, 0.5, 0.4948], ["N", 0.5, 0.8333, 0.4948], ["N", 0.5, 0.3333, 0.4948], ["N", 0.6667, 0.6667, 0.4948], ["N", 0.8333, 1.0, 0.4948], ["N", 0.6667, 0.1667, 0.4948], ["N", 0.8333, 0.5, 0.4948], ["N", 0.0, 0.8333, 0.4948], ["N", 1.0, 0.3333, 0.4948], ["Ga", 0.1667, 0.6667, 0.4512], ["Ga", 0.3333, 1.0, 0.4512], ["Ga", 0.1667, 0.1667, 0.4512], ["Ga", 0.3333, 0.5, 0.4512], ["Ga", 0.5, 0.8333, 0.4512], ["Ga", 0.5, 0.3333, 0.4512], ["Ga", 0.6667, 0.6667, 0.4512], ["Ga", 0.8333, 1.0, 0.4512], ["Ga", 0.6667, 0.1667, 0.4512], ["Ga", 0.8333, 0.5, 0.4512], ["Ga", 0.0, 0.8333, 0.4512], ["Ga", 1.0, 0.3333, 0.4512], ["N", 0.0, 0.5, 0.437], ["N", 0.1667, 0.8333, 0.437], ["N", 0.0, 0.0, 0.437], ["N", 0.1667, 0.3333, 0.437], ["N", 0.3333, 0.6667, 0.437], ["N", 0.3333, 0.1667, 0.437], ["N", 0.5, 0.5, 0.437], ["N", 0.6667, 0.8333, 0.437], ["N", 0.5, 0.0, 0.437], ["N", 0.6667, 0.3333, 0.437], ["N", 0.8333, 0.6667, 0.437], ["N", 0.8333, 0.1667, 0.437], ["Ga", 0.0, 0.5, 0.3934], ["Ga", 0.1667, 0.8333, 0.3934], ["Ga", 0.0, 0.0, 0.3934], ["Ga", 0.1667, 0.3333, 0.3934], ["Ga", 0.3333, 0.6667, 0.3934], ["Ga", 0.3333, 0.1667, 0.3934], ["Ga", 0.5, 0.5, 0.3934], ["Ga", 0.6667, 0.8333, 0.3934], ["Ga", 0.5, 0.0, 0.3934], ["Ga", 0.6667, 0.3333, 0.3934], ["Ga", 0.8333, 0.6667, 0.3934], ["Ga", 0.8333, 0.1667, 0.3934], ["N", 0.1667, 0.6667, 0.3791], ["N", 0.3333, 1.0, 0.3791], ["N", 0.1667, 0.1667, 0.3791], ["N", 0.3333, 0.5, 0.3791], ["N", 0.5, 0.8333, 0.3791], ["N", 0.5, 0.3333, 0.3791], ["N", 0.6667, 0.6667, 0.3791], ["N", 0.8333, 1.0, 0.3791], ["N", 0.6667, 0.1667, 0.3791], ["N", 0.8333, 0.5, 0.3791], ["N", 0.0, 0.8333, 0.3791], ["N", 1.0, 0.3333, 0.3791], ["H", 0.3333, 1.0, 0.3564], ["H", 0.1667, 0.1667, 0.3564], ["H", 0.3333, 0.5, 0.3564], ["H", 0.5, 0.8333, 0.3564], ["H", 0.6667, 0.6667, 0.3564], ["H", 0.6667, 0.1667, 0.3564], ["H", 0.8333, 0.5, 0.3564], ["H", 0.0, 0.8333, 0.3564], ["H", 1.0, 0.3333, 0.3564], ["Ga", 0.0059, 0.5045, 0.0001], ["Ga", 0.1785, 0.8443, 0.9994], ["Ga", 0.009, 0.0048, 0.0012], ["Ga", 0.1685, 0.3401, 0.0008], ["Ga", 0.3392, 0.6724, 0.9992], ["Ga", 0.3404, 0.1759, 0.0012], ["Ga", 0.5033, 0.5026, 0.0011], ["Ga", 0.6744, 0.8462, 0.9994], ["Ga", 0.5101, 0.0102, 0.0014], ["Ga", 0.6755, 0.3472, 0.9991], ["Ga", 0.8468, 0.6751, 0.001], ["Ga", 0.8408, 0.1765, 0.9991], ["N", 0.173, 0.6737, 0.0131], ["N", 0.3425, 0.0102, 0.0146], ["N", 0.1732, 0.1744, 0.015], ["N", 0.3372, 0.5053, 0.0144], ["N", 0.5054, 0.8391, 0.0143], ["N", 0.507, 0.3396, 0.015], ["N", 0.6743, 0.6753, 0.0122], ["N", 0.8414, 0.0079, 0.0136], ["N", 0.6759, 0.1796, 0.0141], ["N", 0.8411, 0.5066, 0.0152], ["N", 0.0111, 0.8415, 0.0155], ["N", 0.0037, 0.339, 0.0152], ["Ga", 0.1673, 0.6675, 0.0572], ["Ga", 0.3342, 0.0011, 0.0579], ["Ga", 0.1676, 0.1677, 0.0581], ["Ga", 0.3334, 0.5005, 0.0578], ["Ga", 0.5005, 0.8336, 0.0577], ["Ga", 0.5013, 0.3338, 0.0581], ["Ga", 0.6681, 0.6682, 0.0572], ["Ga", 0.8344, 0.0012, 0.0575], ["Ga", 0.6685, 0.1692, 0.0575], ["Ga", 0.8342, 0.5002, 0.058], ["Ga", 0.0018, 0.8344, 0.0582], ["Ga", 0.0001, 0.3338, 0.058], ["N", 0.0, 0.5, 0.0721], ["N", 0.1667, 0.8333, 0.0721], ["N", 0.0, 0.0, 0.0721], ["N", 0.1667, 0.3333, 0.0721], ["N", 0.3333, 0.6667, 0.0721], ["N", 0.3333, 0.1667, 0.0721], ["N", 0.5, 0.5, 0.0721], ["N", 0.6667, 0.8333, 0.0721], ["N", 0.5, 0.0, 0.0721], ["N", 0.6667, 0.3333, 0.0721], ["N", 0.8333, 0.6667, 0.0721], ["N", 0.8333, 0.1667, 0.0721], ["Ga", 0.0, 0.5, 0.1157], ["Ga", 0.1667, 0.8333, 0.1157], ["Ga", 0.0, 0.0, 0.1157], ["Ga", 0.1667, 0.3333, 0.1157], ["Ga", 0.3333, 0.6667, 0.1157], ["Ga", 0.3333, 0.1667, 0.1157], ["Ga", 0.5, 0.5, 0.1157], ["Ga", 0.6667, 0.8333, 0.1157], ["Ga", 0.5, 0.0, 0.1157], ["Ga", 0.6667, 0.3333, 0.1157], ["Ga", 0.8333, 0.6667, 0.1157], ["Ga", 0.8333, 0.1667, 0.1157], ["N", 0.1667, 0.6667, 0.1299], ["N", 0.3333, 1.0, 0.1299], ["N", 0.1667, 0.1667, 0.1299], ["N", 0.3333, 0.5, 0.1299], ["N", 0.5, 0.8333, 0.1299], ["N", 0.5, 0.3333, 0.1299], ["N", 0.6667, 0.6667, 0.1299], ["N", 0.8333, 1.0, 0.1299], ["N", 0.6667, 0.1667, 0.1299], ["N", 0.8333, 0.5, 0.1299], ["N", 0.0, 0.8333, 0.1299], ["N", 1.0, 0.3333, 0.1299], ["Ga", 0.1667, 0.6667, 0.1735], ["Ga", 0.3333, 1.0, 0.1735], ["Ga", 0.1667, 0.1667, 0.1735], ["Ga", 0.3333, 0.5, 0.1735], ["Ga", 0.5, 0.8333, 0.1735], ["Ga", 0.5, 0.3333, 0.1735], ["Ga", 0.6667, 0.6667, 0.1735], ["Ga", 0.8333, 1.0, 0.1735], ["Ga", 0.6667, 0.1667, 0.1735], ["Ga", 0.8333, 0.5, 0.1735], ["Ga", 0.0, 0.8333, 0.1735], ["Ga", 1.0, 0.3333, 0.1735], ["N", 0.0, 0.5, 0.1877], ["N", 0.1667, 0.8333, 0.1877], ["N", 0.0, 0.0, 0.1877], ["N", 0.1667, 0.3333, 0.1877], ["N", 0.3333, 0.6667, 0.1877], ["N", 0.3333, 0.1667, 0.1877], ["N", 0.5, 0.5, 0.1877], ["N", 0.6667, 0.8333, 0.1877], ["N", 0.5, 0.0, 0.1877], ["N", 0.6667, 0.3333, 0.1877], ["N", 0.8333, 0.6667, 0.1877], ["N", 0.8333, 0.1667, 0.1877], ["Ga", 0.0, 0.5, 0.2313], ["Ga", 0.1667, 0.8333, 0.2313], ["Ga", 0.0, 0.0, 0.2313], ["Ga", 0.1667, 0.3333, 0.2313], ["Ga", 0.3333, 0.6667, 0.2313], ["Ga", 0.3333, 0.1667, 0.2313], ["Ga", 0.5, 0.5, 0.2313], ["Ga", 0.6667, 0.8333, 0.2313], ["Ga", 0.5, 0.0, 0.2313], ["Ga", 0.6667, 0.3333, 0.2313], ["Ga", 0.8333, 0.6667, 0.2313], ["Ga", 0.8333, 0.1667, 0.2313], ["N", 0.1667, 0.6667, 0.2456], ["N", 0.3333, 1.0, 0.2456], ["N", 0.1667, 0.1667, 0.2456], ["N", 0.3333, 0.5, 0.2456], ["N", 0.5, 0.8333, 0.2456], ["N", 0.5, 0.3333, 0.2456], ["N", 0.6667, 0.6667, 0.2456], ["N", 0.8333, 1.0, 0.2456], ["N", 0.6667, 0.1667, 0.2456], ["N", 0.8333, 0.5, 0.2456], ["N", 0.0, 0.8333, 0.2456], ["N", 1.0, 0.3333, 0.2456], ["H", 0.3333, 1.0, 0.2683], ["H", 0.1667, 0.1667, 0.2683], ["H", 0.3333, 0.5, 0.2683], ["H", 0.5, 0.8333, 0.2683], ["H", 0.6667, 0.6667, 0.2683], ["H", 0.6667, 0.1667, 0.2683], ["H", 0.8333, 0.5, 0.2683], ["H", 0.0, 0.8333, 0.2683], ["H", 1.0, 0.3333, 0.2683], ["N", 0.1277, 0.8314, 0.7931], ["Zr", 0.0485, 0.8428, 0.9318], ["Zr", 0.6643, 0.6627, 0.6931], ["O", 0.6967, 0.1371, 0.7619], ["Al", 0.5022, 0.672, 0.8288], ["O", 0.3556, 0.666, 0.9586], ["O", 0.9415, 0.3934, 0.7679], ["O", 0.305, 0.617, 0.728], ["O", 0.7684, 0.0277, 0.7131], ["O", 0.8469, 0.6679, 0.6669], ["O", 0.6694, 0.8801, 0.7715], ["O", 0.6846, 0.6486, 0.9146], ["O", 0.345, 0.2103, 0.9592], ["Al", 0.1106, 0.2081, 0.8345], ["Al", 0.8212, 0.1648, 0.8639], ["Zr", 0.6477, 0.0098, 0.8003], ["Al", 0.1523, 0.1459, 0.6871], ["O", 0.4464, 0.6237, 0.7915], ["Zr", 0.5529, 0.6708, 0.9369], ["Zr", 0.8306, 0.4685, 0.6896], ["N", 0.6993, 0.4637, 0.872], ["Zr", 0.4664, 0.8364, 0.8732], ["O", 0.6625, 0.1752, 0.8665], ["O", 0.2417, 0.0421, 0.9091], ["O", 0.252, 0.3696, 0.769], ["O", 0.9679, 0.1743, 0.7729], ["O", 0.1348, 0.3073, 0.9606], ["Al", 0.6861, 0.0264, 0.9386], ["O", 0.551, 0.1436, 0.8074], ["O", 0.8292, 0.7433, 0.8591], ["Al", 0.9584, 0.0519, 0.8966], ["Al", 0.1713, 0.1775, 0.9475], ["Al", 0.5147, 0.4114, 0.8676], ["O", 0.4669, 0.981, 0.6651], ["O", 0.303, 0.6099, 0.6656], ["O", 0.9387, 0.8946, 0.9065], ["O", 0.0526, 0.007, 0.961], ["O", 0.2865, 0.0757, 0.7591], ["O", 0.211, 0.6151, 0.7827], ["Al", 0.8002, 0.6366, 0.8901], ["Zr", 0.4803, 0.3134, 0.6952], ["Al", 0.8279, 0.9933, 0.6787], ["N", 0.6327, 0.8628, 0.842], ["O", 0.1502, 0.5073, 0.9083], ["O", 0.1502, 0.982, 0.7087], ["Zr", 0.7858, 0.7944, 0.7586], ["Zr", 0.2504, 0.7772, 0.8155], ["Al", 0.9546, 0.2939, 0.7985], ["O", 0.9399, 0.059, 0.8562], ["O", 0.0662, 0.4105, 0.7158], ["O", 0.1152, 0.1884, 0.9111], ["O", 0.7792, 0.1111, 0.662], ["O", 0.1593, 0.2983, 0.6656], ["N", 0.3421, 0.6553, 0.8455], ["O", 0.6449, 0.3187, 0.6653], ["O", 0.3914, 0.9419, 0.8486], ["Zr", 0.9042, 0.2174, 0.7346], ["Zr", 0.1612, 0.1775, 0.7579], ["O", 0.9888, 0.4799, 0.9592], ["O", 0.6816, 0.4109, 0.9595], ["Al", 0.1472, 0.8985, 0.7536], ["O", 0.4682, 0.1343, 0.7112], ["O", 0.1883, 0.79, 0.7309], ["O", 0.4349, 0.2234, 0.8608], ["O", 0.4931, 0.491, 0.9598], ["Zr", 0.9834, 0.3245, 0.9257], ["O", 0.8242, 0.0918, 0.9048], ["Al", 0.9955, 0.8481, 0.6851], ["Zr", 0.4605, 0.7623, 0.7553], ["Zr", 0.485, 0.1006, 0.7627], ["Al", 0.5036, 0.1281, 0.8445], ["O", 0.3076, 0.304, 0.7124], ["O", 0.5943, 0.7011, 0.7299], ["O", 0.0063, 0.936, 0.7597], ["N", 0.9899, 0.9985, 0.6668], ["O", 0.9748, 0.4864, 0.6635], ["O", 0.537, 0.026, 0.9611], ["Zr", 0.3033, 0.9324, 0.6964], ["Zr", 0.2553, 0.4644, 0.6949], ["O", 0.9084, 0.6858, 0.9625], ["Zr", 0.7555, 0.5984, 0.8231], ["O", 0.8227, 0.1734, 0.8232], ["O", 0.4265, 0.3693, 0.9046], ["O", 0.0872, 0.6317, 0.8425], ["O", 0.4913, 0.4929, 0.6685], ["Al", 0.8097, 0.8795, 0.8425], ["N", 0.439, 0.8927, 0.7856], ["O", 0.3136, 0.1588, 0.6663], ["O", 0.6866, 0.8269, 0.6657], ["O", 0.8261, 0.367, 0.9167], ["O", 0.5654, 0.3058, 0.7578], ["O", 0.7715, 0.2826, 0.7125], ["O", 0.8565, 0.7969, 0.7133], ["O", 0.7962, 0.4573, 0.8073], ["Al", 0.2836, 0.6601, 0.9237], ["O", 0.2391, 0.2758, 0.8603], ["O", 0.1395, 0.8277, 0.6662], ["O", 0.6701, 0.8658, 0.9568], ["O", 0.9707, 0.3149, 0.8766], ["O", 0.7332, 0.6017, 0.7733], ["O", 0.2229, 0.8801, 0.9587], ["O", 0.9191, 0.5613, 0.7301], ["Al", 0.263, 0.4912, 0.7953], ["O", 0.8321, 0.1681, 0.958], ["Zr", 0.6282, 0.0868, 0.6961], ["Al", 0.8619, 0.516, 0.9422], ["Al", 0.0296, 0.9207, 0.8001], ["Zr", 0.7632, 0.4362, 0.7638], ["O", 0.2909, 0.8079, 0.9069], ["Al", 0.5063, 0.3473, 0.9395], ["Zr", 0.3961, 0.0036, 0.928], ["O", 0.5569, 0.9712, 0.9092], ["O", 0.5485, 0.5411, 0.8381], ["O", 0.0485, 0.1601, 0.7193], ["O", 0.6589, 0.4846, 0.71], ["O", 0.5368, 0.2187, 0.9182], ["O", 0.122, 0.1029, 0.8066], ["Al", 0.6821, 0.3097, 0.8922], ["Al", 0.2892, 0.2023, 0.8886], ["N", 0.8426, 0.8207, 0.807], ["Zr", 0.138, 0.5042, 0.8596], ["Zr", 0.1074, 0.5756, 0.7432], ["O", 0.4373, 0.6787, 0.904], ["N", 0.1146, 0.3722, 0.8208], ["O", 0.4748, 0.9256, 0.7236], ["O", 0.9404, 0.6463, 0.9113]]}, "structure_after_r2scan": {"lattice_angstrom": [[9.567, 5.524, 0.0], [-9.567, 5.524, 0.0], [0.0, 0.0, 44.913]], "sites_fractional": [["Ga", 0.9963, 0.4941, 0.6233], ["Ga", 0.1591, 0.8257, 0.624], ["Ga", 0.9971, 0.9961, 0.6247], ["Ga", 0.1603, 0.3233, 0.6244], ["Ga", 0.3262, 0.6561, 0.6262], ["Ga", 0.3264, 0.1598, 0.6261], ["Ga", 0.4912, 0.4919, 0.6267], ["Ga", 0.6642, 0.8279, 0.6239], ["Ga", 0.4926, 0.9924, 0.6234], ["Ga", 0.6574, 0.3252, 0.6246], ["Ga", 0.8318, 0.6611, 0.6243], ["Ga", 0.8246, 0.1588, 0.6232], ["N", 0.1641, 0.662, 0.6104], ["N", 0.3264, 0.9943, 0.6105], ["N", 0.1633, 0.1601, 0.6098], ["N", 0.3279, 0.492, 0.6107], ["N", 0.4947, 0.8246, 0.6113], ["N", 0.4923, 0.3276, 0.6113], ["N", 0.6611, 0.6578, 0.6116], ["N", 0.8294, 0.994, 0.6094], ["N", 0.6588, 0.1609, 0.6099], ["N", 0.8261, 0.4925, 0.6102], ["N", 0.9947, 0.828, 0.6099], ["N", 0.9946, 0.3253, 0.6105], ["Ga", 0.1671, 0.6665, 0.567], ["Ga", 0.3322, 0.9999, 0.5671], ["Ga", 0.1666, 0.1659, 0.5669], ["Ga", 0.333, 0.499, 0.5674], ["Ga", 0.4991, 0.8317, 0.5673], ["Ga", 0.4986, 0.3328, 0.5676], ["Ga", 0.6658, 0.665, 0.5675], ["Ga", 0.8334, 0.9993, 0.5666], ["Ga", 0.6658, 0.1664, 0.5666], ["Ga", 0.8321, 0.4991, 0.5669], ["Ga", 0.9994, 0.8331, 0.5668], ["Ga", 0.9998, 0.3322, 0.5669], ["N", 0.0, 0.5, 0.5526], ["N", 0.1667, 0.8333, 0.5526], ["N", 0.0, 0.0, 0.5526], ["N", 0.1667, 0.3333, 0.5526], ["N", 0.3333, 0.6667, 0.5526], ["N", 0.3333, 0.1667, 0.5526], ["N", 0.5, 0.5, 0.5526], ["N", 0.6667, 0.8333, 0.5526], ["N", 0.5, 0.0, 0.5526], ["N", 0.6667, 0.3333, 0.5526], ["N", 0.8333, 0.6667, 0.5526], ["N", 0.8333, 0.1667, 0.5526], ["Ga", 0.0, 0.5, 0.5091], ["Ga", 0.1667, 0.8333, 0.5091], ["Ga", 0.0, 0.0, 0.5091], ["Ga", 0.1667, 0.3333, 0.5091], ["Ga", 0.3333, 0.6667, 0.5091], ["Ga", 0.3333, 0.1667, 0.5091], ["Ga", 0.5, 0.5, 0.5091], ["Ga", 0.6667, 0.8333, 0.5091], ["Ga", 0.5, 0.0, 0.5091], ["Ga", 0.6667, 0.3333, 0.5091], ["Ga", 0.8333, 0.6667, 0.5091], ["Ga", 0.8333, 0.1667, 0.5091], ["N", 0.1667, 0.6667, 0.4948], ["N", 0.3333, 1.0, 0.4948], ["N", 0.1667, 0.1667, 0.4948], ["N", 0.3333, 0.5, 0.4948], ["N", 0.5, 0.8333, 0.4948], ["N", 0.5, 0.3333, 0.4948], ["N", 0.6667, 0.6667, 0.4948], ["N", 0.8333, 1.0, 0.4948], ["N", 0.6667, 0.1667, 0.4948], ["N", 0.8333, 0.5, 0.4948], ["N", 0.0, 0.8333, 0.4948], ["N", 1.0, 0.3333, 0.4948], ["Ga", 0.1667, 0.6667, 0.4512], ["Ga", 0.3333, 1.0, 0.4512], ["Ga", 0.1667, 0.1667, 0.4512], ["Ga", 0.3333, 0.5, 0.4512], ["Ga", 0.5, 0.8333, 0.4512], ["Ga", 0.5, 0.3333, 0.4512], ["Ga", 0.6667, 0.6667, 0.4512], ["Ga", 0.8333, 1.0, 0.4512], ["Ga", 0.6667, 0.1667, 0.4512], ["Ga", 0.8333, 0.5, 0.4512], ["Ga", 0.0, 0.8333, 0.4512], ["Ga", 1.0, 0.3333, 0.4512], ["N", 0.0, 0.5, 0.437], ["N", 0.1667, 0.8333, 0.437], ["N", 0.0, 0.0, 0.437], ["N", 0.1667, 0.3333, 0.437], ["N", 0.3333, 0.6667, 0.437], ["N", 0.3333, 0.1667, 0.437], ["N", 0.5, 0.5, 0.437], ["N", 0.6667, 0.8333, 0.437], ["N", 0.5, 0.0, 0.437], ["N", 0.6667, 0.3333, 0.437], ["N", 0.8333, 0.6667, 0.437], ["N", 0.8333, 0.1667, 0.437], ["Ga", 0.0, 0.5, 0.3934], ["Ga", 0.1667, 0.8333, 0.3934], ["Ga", 0.0, 0.0, 0.3934], ["Ga", 0.1667, 0.3333, 0.3934], ["Ga", 0.3333, 0.6667, 0.3934], ["Ga", 0.3333, 0.1667, 0.3934], ["Ga", 0.5, 0.5, 0.3934], ["Ga", 0.6667, 0.8333, 0.3934], ["Ga", 0.5, 0.0, 0.3934], ["Ga", 0.6667, 0.3333, 0.3934], ["Ga", 0.8333, 0.6667, 0.3934], ["Ga", 0.8333, 0.1667, 0.3934], ["N", 0.1667, 0.6667, 0.3791], ["N", 0.3333, 1.0, 0.3791], ["N", 0.1667, 0.1667, 0.3791], ["N", 0.3333, 0.5, 0.3791], ["N", 0.5, 0.8333, 0.3791], ["N", 0.5, 0.3333, 0.3791], ["N", 0.6667, 0.6667, 0.3791], ["N", 0.8333, 1.0, 0.3791], ["N", 0.6667, 0.1667, 0.3791], ["N", 0.8333, 0.5, 0.3791], ["N", 0.0, 0.8333, 0.3791], ["N", 1.0, 0.3333, 0.3791], ["H", 0.3333, 1.0, 0.3564], ["H", 0.1667, 0.1667, 0.3564], ["H", 0.3333, 0.5, 0.3564], ["H", 0.5, 0.8333, 0.3564], ["H", 0.6667, 0.6667, 0.3564], ["H", 0.6667, 0.1667, 0.3564], ["H", 0.8333, 0.5, 0.3564], ["H", 0.0, 0.8333, 0.3564], ["H", 1.0, 0.3333, 0.3564], ["Ga", 0.0045, 0.504, 0.0], ["Ga", 0.1772, 0.844, 0.9993], ["Ga", 0.008, 0.0047, 0.0012], ["Ga", 0.1687, 0.3414, 0.0016], ["Ga", 0.3381, 0.6726, 0.9988], ["Ga", 0.3384, 0.1763, 0.0009], ["Ga", 0.5025, 0.5031, 0.0004], ["Ga", 0.6732, 0.846, 0.9989], ["Ga", 0.5091, 0.0105, 0.0012], ["Ga", 0.6739, 0.3472, 0.9988], ["Ga", 0.8457, 0.6751, 0.0008], ["Ga", 0.8396, 0.1758, 0.9986], ["N", 0.1722, 0.6735, 0.0131], ["N", 0.3417, 0.0107, 0.0143], ["N", 0.1722, 0.1742, 0.0152], ["N", 0.3383, 0.5072, 0.0144], ["N", 0.5049, 0.8396, 0.014], ["N", 0.5059, 0.3401, 0.0146], ["N", 0.6734, 0.6756, 0.012], ["N", 0.8401, 0.0075, 0.0134], ["N", 0.6753, 0.1798, 0.0138], ["N", 0.8395, 0.5064, 0.015], ["N", 0.0104, 0.8412, 0.0154], ["N", 0.0018, 0.3383, 0.0152], ["Ga", 0.1673, 0.6675, 0.0571], ["Ga", 0.3342, 0.0013, 0.0577], ["Ga", 0.1675, 0.1676, 0.0581], ["Ga", 0.3338, 0.501, 0.0577], ["Ga", 0.5003, 0.8336, 0.0575], ["Ga", 0.5011, 0.3339, 0.0579], ["Ga", 0.6678, 0.6683, 0.0569], ["Ga", 0.8342, 0.0012, 0.0573], ["Ga", 0.6685, 0.1694, 0.0573], ["Ga", 0.8339, 0.5001, 0.0578], ["Ga", 0.0017, 0.8343, 0.0581], ["Ga", 0.9995, 0.3336, 0.058], ["N", 0.0, 0.5, 0.0721], ["N", 0.1667, 0.8333, 0.0721], ["N", 0.0, 0.0, 0.0721], ["N", 0.1667, 0.3333, 0.0721], ["N", 0.3333, 0.6667, 0.0721], ["N", 0.3333, 0.1667, 0.0721], ["N", 0.5, 0.5, 0.0721], ["N", 0.6667, 0.8333, 0.0721], ["N", 0.5, 0.0, 0.0721], ["N", 0.6667, 0.3333, 0.0721], ["N", 0.8333, 0.6667, 0.0721], ["N", 0.8333, 0.1667, 0.0721], ["Ga", 0.0, 0.5, 0.1157], ["Ga", 0.1667, 0.8333, 0.1157], ["Ga", 0.0, 0.0, 0.1157], ["Ga", 0.1667, 0.3333, 0.1157], ["Ga", 0.3333, 0.6667, 0.1157], ["Ga", 0.3333, 0.1667, 0.1157], ["Ga", 0.5, 0.5, 0.1157], ["Ga", 0.6667, 0.8333, 0.1157], ["Ga", 0.5, 0.0, 0.1157], ["Ga", 0.6667, 0.3333, 0.1157], ["Ga", 0.8333, 0.6667, 0.1157], ["Ga", 0.8333, 0.1667, 0.1157], ["N", 0.1667, 0.6667, 0.1299], ["N", 0.3333, 1.0, 0.1299], ["N", 0.1667, 0.1667, 0.1299], ["N", 0.3333, 0.5, 0.1299], ["N", 0.5, 0.8333, 0.1299], ["N", 0.5, 0.3333, 0.1299], ["N", 0.6667, 0.6667, 0.1299], ["N", 0.8333, 1.0, 0.1299], ["N", 0.6667, 0.1667, 0.1299], ["N", 0.8333, 0.5, 0.1299], ["N", 0.0, 0.8333, 0.1299], ["N", 1.0, 0.3333, 0.1299], ["Ga", 0.1667, 0.6667, 0.1735], ["Ga", 0.3333, 1.0, 0.1735], ["Ga", 0.1667, 0.1667, 0.1735], ["Ga", 0.3333, 0.5, 0.1735], ["Ga", 0.5, 0.8333, 0.1735], ["Ga", 0.5, 0.3333, 0.1735], ["Ga", 0.6667, 0.6667, 0.1735], ["Ga", 0.8333, 1.0, 0.1735], ["Ga", 0.6667, 0.1667, 0.1735], ["Ga", 0.8333, 0.5, 0.1735], ["Ga", 0.0, 0.8333, 0.1735], ["Ga", 1.0, 0.3333, 0.1735], ["N", 0.0, 0.5, 0.1877], ["N", 0.1667, 0.8333, 0.1877], ["N", 0.0, 0.0, 0.1877], ["N", 0.1667, 0.3333, 0.1877], ["N", 0.3333, 0.6667, 0.1877], ["N", 0.3333, 0.1667, 0.1877], ["N", 0.5, 0.5, 0.1877], ["N", 0.6667, 0.8333, 0.1877], ["N", 0.5, 0.0, 0.1877], ["N", 0.6667, 0.3333, 0.1877], ["N", 0.8333, 0.6667, 0.1877], ["N", 0.8333, 0.1667, 0.1877], ["Ga", 0.0, 0.5, 0.2313], ["Ga", 0.1667, 0.8333, 0.2313], ["Ga", 0.0, 0.0, 0.2313], ["Ga", 0.1667, 0.3333, 0.2313], ["Ga", 0.3333, 0.6667, 0.2313], ["Ga", 0.3333, 0.1667, 0.2313], ["Ga", 0.5, 0.5, 0.2313], ["Ga", 0.6667, 0.8333, 0.2313], ["Ga", 0.5, 0.0, 0.2313], ["Ga", 0.6667, 0.3333, 0.2313], ["Ga", 0.8333, 0.6667, 0.2313], ["Ga", 0.8333, 0.1667, 0.2313], ["N", 0.1667, 0.6667, 0.2456], ["N", 0.3333, 1.0, 0.2456], ["N", 0.1667, 0.1667, 0.2456], ["N", 0.3333, 0.5, 0.2456], ["N", 0.5, 0.8333, 0.2456], ["N", 0.5, 0.3333, 0.2456], ["N", 0.6667, 0.6667, 0.2456], ["N", 0.8333, 1.0, 0.2456], ["N", 0.6667, 0.1667, 0.2456], ["N", 0.8333, 0.5, 0.2456], ["N", 0.0, 0.8333, 0.2456], ["N", 1.0, 0.3333, 0.2456], ["H", 0.3333, 1.0, 0.2683], ["H", 0.1667, 0.1667, 0.2683], ["H", 0.3333, 0.5, 0.2683], ["H", 0.5, 0.8333, 0.2683], ["H", 0.6667, 0.6667, 0.2683], ["H", 0.6667, 0.1667, 0.2683], ["H", 0.8333, 0.5, 0.2683], ["H", 0.0, 0.8333, 0.2683], ["H", 1.0, 0.3333, 0.2683], ["N", 0.1218, 0.8238, 0.7902], ["Zr", 0.0424, 0.8427, 0.9316], ["Zr", 0.6634, 0.6589, 0.6922], ["O", 0.6819, 0.132, 0.7602], ["Al", 0.4939, 0.6669, 0.8283], ["O", 0.3531, 0.6669, 0.9581], ["O", 0.9352, 0.3874, 0.7674], ["O", 0.3012, 0.6017, 0.7297], ["O", 0.7712, 0.0242, 0.7136], ["O", 0.8469, 0.6649, 0.6666], ["O", 0.6685, 0.8789, 0.7706], ["O", 0.6786, 0.6504, 0.912], ["O", 0.3405, 0.212, 0.959], ["Al", 0.0939, 0.1926, 0.8347], ["Al", 0.8124, 0.1574, 0.863], ["Zr", 0.6403, 0.0038, 0.7985], ["Al", 0.157, 0.1519, 0.6867], ["O", 0.4399, 0.6197, 0.7912], ["Zr", 0.5487, 0.6704, 0.9359], ["Zr", 0.8306, 0.4642, 0.689], ["N", 0.7024, 0.4618, 0.8718], ["Zr", 0.4597, 0.8326, 0.8718], ["O", 0.6546, 0.1705, 0.8661], ["O", 0.2387, 0.0458, 0.9105], ["O", 0.2468, 0.363, 0.7699], ["O", 0.9599, 0.1701, 0.7727], ["O", 0.14, 0.3151, 0.9618], ["Al", 0.6825, 0.0237, 0.9372], ["O", 0.5415, 0.148, 0.8064], ["O", 0.8257, 0.7392, 0.8576], ["Al", 0.953, 0.0532, 0.8947], ["Al", 0.1644, 0.1785, 0.9472], ["Al", 0.5225, 0.4175, 0.8678], ["O", 0.47, 0.9797, 0.6642], ["O", 0.3038, 0.6168, 0.6662], ["O", 0.9427, 0.8986, 0.9045], ["O", 0.0497, 0.0062, 0.9611], ["O", 0.2785, 0.0741, 0.7594], ["O", 0.1998, 0.6052, 0.7839], ["Al", 0.7991, 0.6368, 0.8891], ["Zr", 0.4837, 0.3039, 0.7005], ["Al", 0.8325, 0.9908, 0.6795], ["N", 0.6228, 0.856, 0.8404], ["O", 0.1453, 0.5054, 0.9076], ["O", 0.1471, 0.9606, 0.7102], ["Zr", 0.7824, 0.7905, 0.7576], ["Zr", 0.2401, 0.7722, 0.8142], ["Al", 0.9489, 0.2905, 0.7985], ["O", 0.919, 0.0515, 0.8543], ["O", 0.0653, 0.4075, 0.7153], ["O", 0.0764, 0.1912, 0.9156], ["O", 0.7835, 0.1099, 0.6628], ["O", 0.1602, 0.3006, 0.6654], ["N", 0.3333, 0.6501, 0.8454], ["O", 0.6412, 0.3157, 0.6662], ["O", 0.3865, 0.9417, 0.8472], ["Zr", 0.9056, 0.2175, 0.7337], ["Zr", 0.1538, 0.1716, 0.7588], ["O", 0.9859, 0.4786, 0.9593], ["O", 0.6768, 0.4066, 0.9588], ["Al", 0.1421, 0.8954, 0.7503], ["O", 0.4592, 0.111, 0.7121], ["O", 0.196, 0.7823, 0.7316], ["O", 0.435, 0.2296, 0.8581], ["O", 0.4935, 0.4925, 0.9589], ["Zr", 0.983, 0.3197, 0.9262], ["O", 0.8068, 0.0782, 0.9026], ["Al", 0.9971, 0.8448, 0.685], ["Zr", 0.4614, 0.7595, 0.7529], ["Zr", 0.4751, 0.1013, 0.7642], ["Al", 0.501, 0.1275, 0.8438], ["O", 0.3085, 0.3026, 0.7122], ["O", 0.5921, 0.6944, 0.7294], ["O", 0.0009, 0.9326, 0.7591], ["N", 0.9957, 0.9985, 0.667], ["O", 0.9759, 0.4836, 0.6631], ["O", 0.535, 0.0263, 0.9608], ["Zr", 0.3038, 0.914, 0.6954], ["Zr", 0.261, 0.4668, 0.6945], ["O", 0.9022, 0.6836, 0.9621], ["Zr", 0.7514, 0.5934, 0.8213], ["O", 0.8115, 0.1713, 0.822], ["O", 0.4229, 0.367, 0.903], ["O", 0.0783, 0.6301, 0.8415], ["O", 0.4882, 0.4933, 0.6694], ["Al", 0.7996, 0.8714, 0.8411], ["N", 0.4354, 0.8914, 0.7835], ["O", 0.3148, 0.158, 0.6678], ["O", 0.6908, 0.8269, 0.6654], ["O", 0.8226, 0.3632, 0.9169], ["O", 0.5536, 0.3039, 0.7508], ["O", 0.7695, 0.279, 0.7123], ["O", 0.8545, 0.7959, 0.7126], ["O", 0.7828, 0.4455, 0.8049], ["Al", 0.2784, 0.6585, 0.9232], ["O", 0.1914, 0.2161, 0.8651], ["O", 0.1394, 0.8229, 0.6653], ["O", 0.6665, 0.8634, 0.9562], ["O", 0.9607, 0.3096, 0.8758], ["O", 0.7276, 0.5954, 0.7719], ["O", 0.2181, 0.8785, 0.9586], ["O", 0.9186, 0.5583, 0.7296], ["Al", 0.258, 0.4857, 0.7956], ["O", 0.8286, 0.1636, 0.9573], ["Zr", 0.6266, 0.0761, 0.6965], ["Al", 0.859, 0.513, 0.9418], ["Al", 0.024, 0.9117, 0.7989], ["Zr", 0.756, 0.4311, 0.7611], ["O", 0.28, 0.8047, 0.9068], ["Al", 0.5015, 0.3449, 0.939], ["Zr", 0.3908, 0.9978, 0.9284], ["O", 0.5452, 0.9641, 0.909], ["O", 0.5445, 0.5388, 0.838], ["O", 0.0497, 0.1571, 0.719], ["O", 0.6647, 0.4862, 0.7097], ["O", 0.5292, 0.2158, 0.9168], ["O", 0.1117, 0.0931, 0.8064], ["Al", 0.6819, 0.3066, 0.8922], ["Al", 0.3037, 0.193, 0.8866], ["N", 0.8358, 0.8122, 0.8057], ["Zr", 0.1253, 0.5005, 0.8596], ["Zr", 0.1045, 0.5695, 0.7438], ["O", 0.4315, 0.6783, 0.9034], ["N", 0.11, 0.3638, 0.8216], ["O", 0.4745, 0.8963, 0.7182], ["O", 0.9356, 0.6453, 0.9112]]}, "definitions": "The barrier for holes is the channel's valence edge less the insulator's, and that for electrons is the insulator's conduction edge less the channel's. By our own rule, the glass's valence edge passes over one filled level for every 20 anions, which in oxides usually puts it 0.2 to 0.7 eV under the highest, and with nitrogen can put it further. Its conduction edge passes over up to as many empty levels that are spread over fewer than ten atoms.", "run_times": ["r²SCAN and HSE06 on the channel's crystal (4 atoms): 11 s on 16 vCPUs (Intel Xeon).", "melt, quench and vibrations of the glass with PET-MAD, 6 runs (112 atoms): 887 to 1,583 s each on 4 vCPUs (AMD EPYC, Intel Xeon).", "r²SCAN relaxation of the glass in the DFT code, 6 runs (112 atoms): 114 to 957 s each on 16 vCPUs (AMD EPYC).", "levels of the glass in the DFT code, once with HSE06 and twice with dielectric-dependent PBE0, 6 runs (112 atoms): 192 to 459 s each on 16 vCPUs (AMD EPYC, Intel Xeon).", "melt and quench of the insulator on the channel with PET-MAD, 10 runs (294 atoms): 659 to 1,315 s each on 16 vCPUs (AMD EPYC, Intel Xeon).", "r²SCAN relaxation of the stack in the DFT code, 10 runs (384 atoms): 292 to 704 s each on 16 vCPUs (AMD EPYC)."]}